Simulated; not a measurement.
{"formula": "La5Co2", "space_group": "C2/c", "property": "relaxed structure and formation energy", "method": {"name": "r²SCAN", "program": "dft", "known_error": "On alloys and other crystals with few anions or none in our tests, it missed measured formation enthalpies by 0.05 eV per atom and volumes by 1.5% on average. Its competing phases and elements may have used any of our builds. Put on one zero, their energies agreed within 0.13 meV per atom in nine of ten, but about one magnetic run in fifty ended in another state."}, "notes": ["A learned potential took the relaxation's first steps, and DFT finished it. No distortion of lower symmetry was looked for, except any that an order of spins or orbitals brings, so the crystal may be unstable against one.", "The hull is built from a list of measured and predicted phases of these elements, in the same method. Most of those were relaxed by a learned potential and then loosely by DFT, which in a few left the potential's cell as it was.", "In our tests the cohesive energies of 22 transition metals missed by 0.4 eV per atom on average, and a compound carries its elements' errors in proportion.", "The states at the Fermi level are averaged over about 0.1 eV.", "A label such as La1 counts that element's sites, in the structure's order.", "The formation energy is relative to double hcp La and ferromagnetic fcc Co (lower in r²SCAN than its usual form).", "Our list of phases has no other structure of this formula, so none was compared.", "r²SCAN puts the magnetic metals Cr, Fe and Co too low in energy beside many of their compounds, so one that has been made can seem unstable, most of all where that element is among its competing phases. In our tests, the formation energies of CoSb, Co₂P, Zr₂Co, HfCo₂, FeGe, FeSi and Cr₃Si lay about 0.1 to 0.2 eV per atom above measured ones, but those of Pt's alloys with Cr or Fe (CrPt₃, FePt, FePt₃ and Fe₃Pt) lay about as far below."], "structure": {"cell": {"a": 16.585, "b": 6.858, "c": 7.046, "beta": 92.93}, "sites": [["La", "4e", 0, 0.0842, 0.25], ["La", "8f", 0.092, 0.3728, 0.883], ["La", "8f", 0.2156, 0.0705, 0.3478], ["Co", "8f", 0.1095, 0.2163, 0.5921]], "relaxed_in": "r²SCAN", "before_relaxation": {"source": "a calculated one from the Alexandria database", "space_group": "C2/c", "cell": {"a": 16.847, "b": 6.684, "c": 7.109, "beta": 94.34}, "sites": [["La", "4e", 0, 0.0776, 0.25], ["La", "8f", 0.0931, 0.3889, 0.8976], ["La", "8f", 0.2129, 0.0682, 0.3401], ["Co", "8f", 0.1088, 0.2083, 0.5863]]}}, "values": {"formation_energy_eV_per_atom": -0.026, "energy_above_hull_meV_per_atom": 29, "cohesive_energy_eV_per_atom": 4.18, "band_gap_eV": 0.0, "states_at_fermi_level_per_eV_per_atom": 0.8, "unenhanced_sommerfeld_coefficient_mJ_per_K2_per_mol_of_atoms": 1.9, "density_g_per_cm3": 6.74, "volume_Å3_per_atom": 28.58, "magnetic_order": "none", "dimensions_of_bonding": 3, "is_polar": false, "nearest_neighbours_Å": {"La–Co": 2.34}, "neighbours": {"La1": "4 Co (2 at 3.00 and 2 at 3.08 Å) and 8 La at 3.59 to 3.71 Å", "La2": "3 Co (1 at 2.34, 1 at 3.19 and 1 at 3.52 Å) and 9 La at 3.50 to 3.95 Å", "La3": "3 Co (1 at 2.71, 1 at 3.14 and 1 at 3.26 Å) and 9 La at 3.42 to 3.89 Å", "Co": "7 La (1 at 2.34 and 6 at 2.71 to 3.26 Å)"}, "lowest_mixture_of_other_formulas": [{"formula": "La4Co", "space_group": "I4_1/amd", "share_of_atoms": 0.714, "formation_energy_eV_per_atom": -0.05, "structure_is_from": "Alexandria"}, {"formula": "LaCo", "space_group": "P6_3/mmc", "share_of_atoms": 0.286, "formation_energy_eV_per_atom": -0.07, "structure_is_from": "our own calculations"}], "energy_above_that_mixture_meV_per_atom": 29}, "notes_on_the_results": {"notes": ["The relaxed crystal is itself among the listed phases, one built by analogy with a form of La₅Ir₂.", "No lower state came from starting with parallel or opposed spins."]}, "run_times": {"relaxation_and_ground_state": ["The learned potential PET-OMat, first guess at the structure, which DFT may not use (14 atoms): 8 s on 4 vCPUs (AMD EPYC).", "r²SCAN single point (14 atoms, 30 k-points, spin-polarised): 87 s on 4 vCPUs (AMD EPYC).", "r²SCAN single point, 19 runs: from 14 s (14 atoms, 120 k-points, light settings) to 64 s (14 atoms, 120 k-points, spin-polarised, light settings) on 16 vCPUs, summing to 11 min.", "r²SCAN relaxation (14 atoms, 120 k-points, 8 steps): 46 s on 16 vCPUs (AMD EPYC).", "r²SCAN single point with band energies (14 atoms, 120 k-points, bands at 180 k-points): 32 s on 16 vCPUs (AMD EPYC).", "Together these used 3.3 vCPU-hours."]}}